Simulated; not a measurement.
{"formula": "Ca3GeO", "space_group": "Pnma", "property": "electronic permittivity and Born charges", "method": {"name": "HSE06 perturbation theory, with the ions held, on the structure from r²SCAN", "program": "dft", "known_error": "In our tests of HSE06 on 19 crystals without moments, the electronic permittivity was typically 2% from the measured one, and at worst 35% too low."}, "notes": ["The structure's stability wasn't tested in HSE06."], "caution": "Some of these results are doubtful; see the notes after them.", "values": {"electronic_permittivity": null, "refractive_index": null, "principal_refractive_indices": null, "birefringence": null, "reflectance_below_the_gap": null, "electronic_polarisability_Å3_per_formula_unit": null, "electronic_permittivity_tensor": null, "born_charges_e": null}, "structure": {"cell": {"a": 6.649, "b": 9.413, "c": 6.669}, "sites": [["Ca", "4c", 0.002, 0.25, 0.0384], ["Ca", "8d", 0.2353, 0.0195, 0.7353], ["Ge", "4c", 0.4934, 0.25, -0.0011], ["O", "4a", 0, 0, 0]], "relaxed_in": "r²SCAN", "starting_structure": "a measured one from the Crystallography Open Database"}, "ground_state": {"method": "r²SCAN", "program": "dft", "energy_above_hull_meV_per_atom": 0, "magnetic_order": "none"}, "notes_on_the_results": {"notes": ["The numbers that follow are only as calculated, and are too unsure to count as results. The response to a field didn't converge with the k-points of our usual mesh, and no finer one was run.", "Electronic permittivity ε∞, with the ions held: 9.93 along a, 10.12 along b and 10.22 along c, with a mean of 10.09. Well below the gap and above the vibrations, the mean gives a refractive index of 3.176, and the birefringence is 0.046.", "Born charges in e, as means over directions: Ca1 +2.31 (principal values +1.73, +2.57 and +2.62), Ca2 +2.32 (principal values +1.72, +2.59 and +2.65), Ge −3.70, O −3.25.", "Where the gap without exact exchange is narrow or closed, as it is here, HSE06's electronic permittivity can be far off.", "The remaining notes are on the crystal's structure and ground state.", "In r²SCAN, a gap as narrow as this crystal's is often half the real one, or less."]}, "run_times": {"this_property": ["HSE06 single point (20 atoms, 24 k-points): 24 s on 16 vCPUs (AMD EPYC).", "HSE06 DFPT permittivity and Born charges with their ground state (20 atoms, 24 k-points): 27 min on 32 vCPUs (AMD EPYC).", "Together these used 15 vCPU-hours."]}}